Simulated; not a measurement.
{"formula": "C12H36Br2P4Tc", "space_group": "I-42m", "property": "Bader charges", "method": {"name": "r²SCAN+rVV10, with Bader's analysis of the density", "program": "our DFT code", "known_error": "In our tests on over 100 crystals, our DFT code's and VASP's mean charges of an element differed by 0.01 e in the median, and by about 0.3 e at most, in perchlorates, where our DFT code's match a calculation with all the electrons."}, "notes": ["Sites are numbered by element in the order of the structure's list, and are given only where an element's atoms differ by 0.05 e or more.", "A Bader charge is not an oxidation state: in a salt it's usually smaller, and in an alloy it also counts how the atoms share the space.", "Our own script averages the atoms' charges, and gives any maximum of the density on a bond between two like atoms of a non-metal or metalloid to those atoms.", "The remaining notes are on the crystal's structure and ground state.", "Without a U, the gap in r²SCAN+rVV10 of a compound with moments on an open d shell can be several times too narrow.", "r²SCAN+rVV10 can choose the wrong magnetic order, or give one to a crystal that really has none."], "caution": "The crystal's structure or ground state is in some doubt; see the notes after the results.", "structure": {"cell": {"a": 9.357, "c": 11.96}, "sites": [["Tc", "2a", 0, 0, 0], ["C", "8i", 0.2338, 0.2338, 0.4138], ["C", "16j", 0.1262, 0.3347, 0.1164], ["P", "8i", 0.1795, 0.1795, 0.0326], ["H", "8i", 0.1549, 0.1549, 0.441], ["H", "16j", 0.05, 0.4006, 0.0714], ["H", "16j", 0.0754, 0.2965, 0.1928], ["H", "16j", 0.1008, 0.2803, 0.6378], ["H", "16j", 0.1813, 0.3141, 0.3621], ["Br", "4e", 0, 0, 0.2187]], "relaxed_in": "r²SCAN+rVV10", "starting_structure": "a measured one from the Crystallography Open Database"}, "values": {"mean_charges_e": {"Tc": 0.69, "C": -0.65, "P": 1.73, "H": 0.04, "Br": -0.6}, "charges_of_unlike_sites_e": {"H1": 0.03, "H2": 0.01, "H3": 0.06, "H4": 0.04, "H5": 0.04}, "mean_basin_volumes_Å3": {"Tc": 16.1, "C": 12.1, "P": 10.7, "H": 6.5, "Br": 37.2}}, "ground_state": {"method": "r²SCAN+rVV10", "program": "our DFT code", "energy_above_hull_meV_per_atom": 39, "magnetic_order": "ferromagnetic", "kind_of_order_is_decided_in_this_method": false}, "notes_on_the_results": {"notes": ["The remaining notes are on the crystal's structure and ground state.", "The magnetic order is undecided, since the lowest states are too close to rank with confidence.", "A distortion to a lower symmetry strains the crystal by up to 1.2% and shifts atoms by up to 0.09 Å, which is averaged out in the structure that is given."]}, "run_times": {"this_property": ["Our DFT code, r²SCAN+rVV10 single point with Bader charges (110 atoms, 45 k-points, spin-polarised): 2.7 min on 16 vCPUs (AMD EPYC)."]}}